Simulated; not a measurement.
{"formula": "ZnSnSbAs", "space_group": "Cc", "property": "lattice thermal conductivity", "of": {"temperature_K": 300}, "method": {"name": "the phonons' Boltzmann equation with three-phonon, four-phonon and isotope scattering, and wave-like tunnelling between branches, on forces from r²SCAN+rVV10", "program": "The DFT code, phono3py 4.13 and FourPhonon 1.3, with our own scripts for the force constants", "known_error": "In our test of r²SCAN near 300 K on 44 crystals that are bonded in three dimensions, it lay typically 13% above single crystals' measured values and 50% above polycrystals', and one in ten was off by a factor of 2."}, "notes": ["Sb and As are ordered here on sites with like surroundings, over which a real sample may mix them at random. The conductivity is the ordered model's. Scattering by disorder is left out, so the disordered alloy's may be several times lower, above all where it mixes unlike masses.", "The conductivity is a mean over directions, for the perfect lattice as it is at 0 K, whether or not that survives to this temperature.", "The force constants were fitted to the forces in 178 randomly displaced supercells, without the long-range forces of Born charges, for which the crystal's gap in r²SCAN+rVV10 is too narrow.", "The strongest bonds set the cubic forces' share, which says little of a loosely held atom.", "The carriers' medians are weighted by the heat that each mode carries, and that of the free path needn't be the product of the other two. These medians follow whichever modes still carry the heat, so more scattering can raise them.", "Branches are counted from the lowest at each wavevector.", "The phonons' mesh has 1,458 wavevectors, and a listed mode's share of the heat is that of all its equivalent wavevectors together. The modes nearest Γ also stand for the longer waves that the mesh misses, so their shares, and those of the lowest frequencies, depend on the mesh.", "Tunnelling between branches is in the conductivity, and is left out of the shares of the heat and of the medians.", "The grains' walls are taken to scatter every phonon.", "Wavevectors q are in the reciprocal axes of the conventional cell.", "The values leave out spin–orbit coupling.", "The remaining notes are on the crystal's structure and ground state.", "The ground state's two gaps alone don't show whether spin–orbit coupling has inverted the bands.", "With spin–orbit coupling a gap in r²SCAN+rVV10 is usually too narrow, unless the bands are inverted, so it needn't be nearer the real one than the gap without."], "caution": "The crystal's structure or ground state is in some doubt; see the notes after the results.", "structure": {"cell": {"a": 8.575, "b": 8.574, "c": 7.418, "beta": 125.18}, "sites": [["Zn", "4a", 0, 0.1393, 0], ["Sn", "4a", 0.025, 0.3851, 0.5], ["Sb", "4a", 0.1249, 0.1114, 0.7507], ["As", "4a", 0.1498, 0.3632, 0.2494]], "relaxed_in": "r²SCAN+rVV10", "starting_structure": "a calculated one from the Open Quantum Materials Database"}, "values": {"conductivity_W_per_m_K": 12, "conductivity_by_axis_W_per_m_K": {"a": 12, "b": 11, "c": 12}, "principal_conductivities_W_per_m_K": [11, 12, 13], "isotopically_pure_conductivity_W_per_m_K": 12, "conductivity_in_100_nm_grains_W_per_m_K": 4.8, "frequency_below_which_heat_is_carried_in_100_nm_grains_cm-1": {"50%": 53, "90%": 111}, "percent_of_heat_by_the_lowest_three_branches_in_100_nm_grains": 52, "lattice_thermal_diffusivity_mm2_per_s": 8.4, "isochoric_heat_capacity_MJ_per_m3_K": 1.42, "heat_carriers": {"median_free_path_nm": 230, "median_speed_km_per_s": 2.1, "median_lifetime_ps": 98, "percent_of_heat_capacity_that_carries_half_the_heat": 0.78}, "frequency_below_which_heat_is_carried_cm-1": {"50%": 32, "90%": 84}, "percent_of_heat_by_frequency_cm-1": {"0 to 20": 19, "20 to 40": 42, "40 to 60": 20, "60 to 80": 8, "80 to 100": 5, "100 to 120": 3, "over 120": 3}, "percent_of_heat_by_branch": {"1": 28, "2": 26, "3": 23, "4": 2, "5": 2, "6": 3, "7 to 24": 15}, "modes_that_carry_the_most_heat": [{"branch": 3, "at": "q = (0, 1/9, 0)", "equivalent_wavevectors": 2, "frequency_cm-1": 18, "speed_km_per_s": 4.2, "lifetime_ps": 370, "percent_of_heat": 2.2}, {"branch": 3, "at": "q = (1/9, 0, 0)", "equivalent_wavevectors": 2, "frequency_cm-1": 23, "speed_km_per_s": 4.3, "lifetime_ps": 280, "percent_of_heat": 2.1}, {"branch": 3, "at": "q = (1/9, 1/9, −1/9)", "equivalent_wavevectors": 4, "frequency_cm-1": 28, "speed_km_per_s": 4.0, "lifetime_ps": 200, "percent_of_heat": 2.1}, {"branch": 3, "at": "q = (0, 0, 1/9)", "equivalent_wavevectors": 2, "frequency_cm-1": 24, "speed_km_per_s": 3.8, "lifetime_ps": 340, "percent_of_heat": 2.1}, {"branch": 3, "at": "q = (1/9, 1/9, 0)", "equivalent_wavevectors": 4, "frequency_cm-1": 28, "speed_km_per_s": 4.0, "lifetime_ps": 200, "percent_of_heat": 2.1}, {"branch": 3, "at": "q = (1/9, 0, −1/9)", "equivalent_wavevectors": 2, "frequency_cm-1": 23, "speed_km_per_s": 4.3, "lifetime_ps": 260, "percent_of_heat": 2.0}, {"branch": 3, "at": "q = (0, 1/9, 1/9)", "equivalent_wavevectors": 4, "frequency_cm-1": 32, "speed_km_per_s": 4.2, "lifetime_ps": 140, "percent_of_heat": 1.7}, {"branch": 1, "at": "q = (1/9, 1/9, 0)", "equivalent_wavevectors": 4, "frequency_cm-1": 14, "speed_km_per_s": 2.4, "lifetime_ps": 380, "percent_of_heat": 1.5}], "heat_capacity_weighted_anharmonic_linewidth_percent_of_frequency": 1.0, "cubic_forces_at_classical_thermal_displacements_percent_of_harmonic": 18, "four_phonon_percent_of_heat_carrying_phonons_scattering": 10, "tunnelling_percent_of_conductivity": 1}, "ground_state": {"method": "r²SCAN+rVV10", "program": "dft", "energy_above_hull_meV_per_atom": 12, "magnetic_order": "none"}, "notes_on_the_results": {"notes": ["The direction of the lowest principal value lies along b.", "The conductivity would be 12% higher without four-phonon scattering, and 1% lower in the relaxation-time approximation.", "Our own correction for the longest sound waves, which phono3py's mesh samples poorly, gives 13% of the conductivity.", "By the fitted force constants, the lowest optical mode at Γ is 53 cm⁻¹, with 35% of its kinetic energy on Sb, 30% on Sn, 23% on Zn and 12% on As; and the lowest mode of the waves that double the cell, at q = (1, 0, 1/2), is 41 cm⁻¹, with 33% of its kinetic energy on Sb, 32% on Sn, 18% on Zn and 17% on As.", "A separate calculation of its harmonic spectrum, by frozen waves, found no imaginary mode at its own wavevectors.", "The remaining notes are on the crystal's structure and ground state.", "In r²SCAN+rVV10, a gap as narrow as this crystal's is often half the real one, or less."]}, "run_times": {"this_property": ["Drawing of randomly displaced supercells: 1 s on 4 vCPUs (AMD EPYC).", "r²SCAN+rVV10 single point, 182 runs: from 13 s (32 atoms, 16 k-points) to 74 s (40 atoms, 60 k-points) on 16 vCPUs (AMD EPYC), summing to 76 min.", "phono3py and FourPhonon, phonon Boltzmann transport with three-phonon scattering and randomly sampled four-phonon processes, after a fit of force constants to given forces (8 atoms, 1,458 three-phonon q-points): 4.1 min on 16 vCPUs (AMD EPYC).", "Together these used 21 vCPU-hours."]}}